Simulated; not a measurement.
{"material": "amorphous Ta₈₇Nb₁₃ oxide", "family": "optical oxide films and glasses", "design": {"base": "Ta", "second": "Nb", "second_percent": 13, "third": null, "third_percent": 0, "fourth": null, "fourth_percent": 0}, "nominal_atomic_percent": {"Nb": 3.71, "O": 71.43, "Ta": 24.86}, "method": "One cell of this glass, which learned potentials quenched from the melt and DFT then relaxed. One cell's values scatter about the glass's. Springs kept the hot anions from pairing. So fast a quench leaves more disorder than a real glass has, and the composition may really crystallise or unmix. VASP then calculated the cells in r²SCAN+rVV10 at one k-point, without spin. A cell counts as relaxed if no force is over 0.15 eV/Å. A learned potential proposes how the ions follow a strain or a field, and directions in which it slides are pinned. That can leave one cell's modulus a fifth too high. The moduli are Voigt's averages, an upper bound. Neighbours are counted within 1.32 times the cation's usual distance to its three nearest anions, and their means are over the cations. The mean bond length averages each kind of bond's median. The formation energy is from the elements' crystals and molecules, whose runs had their own cutoff and k-meshes, with no correction. The electrons' responses are plain r²SCAN's. The spectrum is of independent electrons on a finer mesh, with the empty bands raised by HSE06's shift. Tauc's line is fitted where α is 30,000 to 200,000 per cm, and no gap is given where it ends well below the cells' lowest transitions. The index is at 633 nm, from ε∞ in a finite field, with that spectrum's dispersion.", "check_against_measurements": {"summary": "Against measurements on dense films and bulk glasses of oxides and oxynitrides, this method's mean error, and its root-mean-square error in a change, were: density 1% low and 5% (45 cases); Young's modulus 18% low and 21% (29 cases); index 1% high and 3% (34 cases); dielectric constant κ 3% low and 37% (76 cases); Tauc gap 13% low and 23% (31 cases, and 1 with no value). Over amorphous materials of all sorts, they were 1% high and 2% for 50 bond lengths, and 1% high and 13% for 53 coordination numbers. No formation energy or thermal conductivity was compared.", "properties": {"density": {"bar": "met", "least_change_taken_as_resolved": "12%"}, "Young's modulus": {"bar": "missed, with an error in a change of 21% (23% among films), against a bar of 11% and 64% for predicting no change", "least_change_taken_as_resolved": "26%"}, "refractive index": {"bar": "missed, with an error in a change of 4.1% among films, against a bar of 3.5% and 19% for predicting no change", "least_change_taken_as_resolved": "7%"}, "dielectric constant κ": {"bar": "missed, with an error in a change of 37% (45% among films), against a bar of 15% and 90% for predicting no change", "least_change_taken_as_resolved": "57%"}, "Tauc gap": {"bar": "missed, with an error in a change of 23%, against a bar of 9% and 39% for predicting no change", "least_change_taken_as_resolved": "26%"}, "mean bond length": {"bar": "missed, with an error in a change of 2.7% among films, against a bar of 2% and 22% for predicting no change", "least_change_taken_as_resolved": "4%"}, "mean coordination number": {"bar": "missed, with an error in a change of 13% (15% among films), against a bar of 10% and 69% for predicting no change", "least_change_taken_as_resolved": "17%"}}}, "atoms_in_the_cell": {"Nb": 4, "O": 70, "Ta": 24}, "density_g_per_cm3": 6.948, "youngs_modulus_gpa": 79.28, "mean_coordination": 5.607, "mean_bond_length_angstrom": 1.961, "formation_energy_ev_per_atom": -2.998, "static_dielectric_constant": 22.779, "refractive_index": 2.12, "tauc_gap_ev": 4.63, "bulk_modulus_gpa": 64.685, "shear_modulus_gpa": 30.593, "electronic_dielectric_constant": 4.299, "hse06_gap_between_levels_at_gamma_ev": 4.554, "failures": [], "structure_from_the_learned_potential": {"cubic_cell_side_angstrom": 11.292, "positions_angstrom": {"Nb": [[10.472, 8.914, 3.932], [7.292, 9.845, 5.068], [0.38, 1.778, 1.057], [3.695, 1.352, 7.229]], "O": [[11.125, 0.028, 6.893], [8.033, 1.469, 11.149], [8.236, 4.289, 8.838], [8.188, 7.786, 9.274], [7.326, 4.233, 0.089], [10.055, 0.177, 9.553], [10.432, 5.845, 9.472], [3.875, 2.133, 5.437], [2.767, 8.78, 5.825], [0.084, 8.67, 5.645], [10.09, 10.678, 4.206], [3.199, 11.18, 1.515], [9.515, 4.336, 1.987], [0.76, 9.388, 2.913], [3.702, 10.788, 4.229], [1.822, 4.842, 4.592], [9.184, 6.479, 0.517], [3.281, 3.177, 3.002], [8.005, 6.068, 3.124], [5.092, 9.158, 1.045], [4.712, 7.269, 3.901], [1.681, 1.279, 11.081], [0.529, 5.884, 2.226], [10.362, 2.798, 8.305], [8.505, 8.493, 4.701], [6.477, 2.592, 4.92], [7.587, 10.672, 1.327], [5.841, 4.64, 7.772], [9.486, 9.206, 11.134], [0.348, 7.785, 10.515], [5.612, 9.299, 5.913], [2.741, 9.944, 10.203], [3.162, 8.82, 2.862], [5.552, 4.288, 3.297], [1.328, 11.041, 4.896], [5.024, 5.471, 9.943], [3.348, 5.256, 6.823], [6.044, 9.718, 3.48], [5.687, 7.511, 7.978], [5.345, 1.099, 2.721], [5.291, 0.286, 11.208], [3.896, 1.084, 9.294], [9.483, 1.595, 5.935], [5.545, 1.053, 7.428], [0.912, 2.491, 5.533], [1.122, 3.404, 1.618], [9.841, 8.109, 2.354], [8.694, 4.071, 5.007], [10.218, 6.492, 4.289], [0.414, 4.813, 7.181], [2.718, 11.127, 7.116], [2.926, 6.908, 8.844], [9.195, 6.009, 6.946], [6.728, 6.241, 5.251], [10.286, 2.708, 0.195], [5.403, 10.151, 8.723], [1.019, 0.95, 2.791], [5.919, 2.517, 9.712], [7.503, 10.422, 9.783], [7.813, 9.725, 7.034], [7.902, 1.161, 8.279], [1.184, 9.053, 8.284], [7.655, 0.298, 4.665], [10.387, 0.259, 1.052], [5.756, 6.688, 1.624], [10.089, 2.019, 3.564], [2.995, 7.653, 0.137], [3.261, 5.849, 2.089], [2.58, 2.826, 7.674], [7.774, 2.401, 2.551]], "Ta": [[11.142, 1.093, 4.843], [4.857, 2.515, 3.84], [8.259, 2.213, 4.428], [9.977, 6.148, 2.321], [1.221, 9.842, 6.6], [2.02, 4.659, 2.74], [2.144, 10.66, 3.082], [8.592, 5.913, 5.155], [9.732, 1.102, 7.942], [9.014, 11.054, 11.182], [6.48, 4.227, 9.58], [6.116, 6.018, 3.372], [5.829, 10.737, 1.747], [4.561, 6.002, 8.139], [4.212, 9.012, 4.687], [6.878, 8.993, 8.45], [3.3, 0.243, 10.877], [8.506, 3.067, 0.94], [2.018, 8.173, 9.837], [4.059, 7.61, 1.656], [9.949, 4.741, 8.144], [9.7, 7.5, 10.419], [6.193, 0.618, 9.222], [1.868, 4.065, 6.367]]}}, "structure_relaxed_by_dft": {"cubic_cell_side_angstrom": 11.172, "positions_angstrom": {"Nb": [[10.446, 8.582, 3.873], [7.655, 9.872, 4.956], [0.255, 1.62, 1.119], [3.587, 1.475, 7.277]], "O": [[10.988, 11.097, 6.779], [7.743, 1.385, 10.891], [8.077, 4.292, 8.553], [8.055, 7.781, 8.88], [7.255, 4.234, 0.001], [9.931, 0.092, 9.426], [10.331, 5.664, 9.403], [3.66, 2.455, 5.488], [3.02, 8.733, 5.984], [0.304, 8.442, 5.558], [9.687, 10.284, 4.354], [3.24, 11.052, 1.603], [9.453, 4.226, 1.792], [0.774, 9.26, 2.883], [3.789, 10.733, 4.333], [1.661, 4.733, 4.421], [8.908, 6.394, 0.395], [3.216, 3.072, 2.889], [7.996, 5.957, 3.057], [5.009, 9.072, 1.113], [4.781, 7.23, 3.94], [1.556, 1.07, 11.068], [0.543, 5.803, 1.938], [10.25, 2.69, 8.202], [8.535, 8.099, 4.783], [6.405, 2.679, 4.924], [7.498, 10.583, 1.345], [5.563, 4.571, 7.63], [9.182, 9.019, 10.976], [0.188, 7.722, 10.454], [5.973, 9.18, 5.987], [2.782, 9.752, 10.117], [3.206, 8.735, 3.058], [5.43, 4.242, 3.227], [1.326, 10.827, 4.884], [5.035, 5.582, 9.828], [3.233, 5.36, 6.612], [6.142, 9.623, 3.553], [5.505, 7.535, 7.839], [5.31, 1.114, 2.79], [5.24, 0.278, 11.126], [3.724, 1.141, 9.275], [9.375, 1.58, 5.842], [5.42, 1.303, 7.418], [0.876, 2.377, 5.455], [1.005, 3.267, 1.56], [9.746, 8.016, 2.233], [8.779, 4.107, 4.952], [10.289, 6.407, 4.08], [0.413, 4.721, 7.0], [2.63, 11.108, 7.079], [2.756, 6.7, 8.878], [9.253, 6.051, 6.869], [6.734, 6.072, 5.24], [10.065, 2.458, 0.11], [5.341, 10.216, 8.474], [0.981, 0.857, 2.853], [5.716, 2.585, 9.699], [7.386, 10.289, 9.588], [8.051, 9.998, 6.886], [7.776, 1.254, 8.208], [1.148, 8.907, 8.277], [7.536, 0.457, 4.531], [10.211, 0.058, 1.098], [5.736, 6.637, 1.633], [9.948, 1.863, 3.433], [2.836, 7.581, 0.327], [3.285, 5.75, 2.135], [2.48, 2.951, 7.742], [7.621, 2.477, 2.492]], "Ta": [[11.033, 1.006, 4.789], [4.759, 2.541, 3.882], [8.199, 2.346, 4.363], [9.865, 6.041, 2.111], [1.296, 9.673, 6.599], [1.957, 4.556, 2.608], [2.203, 10.498, 3.154], [8.625, 6.024, 5.108], [9.588, 1.002, 7.804], [8.859, 10.866, 11.019], [6.362, 4.254, 9.393], [6.121, 5.929, 3.369], [5.755, 10.652, 1.819], [4.417, 6.039, 8.028], [4.437, 8.993, 4.801], [6.775, 9.062, 8.049], [3.257, 0.192, 10.816], [8.329, 2.979, 0.828], [1.916, 8.021, 9.865], [4.039, 7.524, 1.767], [9.883, 4.628, 7.999], [9.454, 7.374, 10.145], [6.159, 0.726, 9.21], [1.921, 4.02, 6.227]]}}, "run_times": ["melt and quench on the learned potential PET-MAD-S 1.6 (with VASP's single points, to correct its pressure), 6 runs (98 atoms): 5,402 to 9,616 s each on 4 vCPUs (AMD EPYC, Intel Xeon).", "r²SCAN+rVV10 relaxation in VASP, 6 runs (98 atoms): 438 to 1,756 s each on 16 vCPUs (AMD EPYC, Intel Xeon).", "r²SCAN response to a field in VASP, 4 runs (98 atoms): 1,403 to 4,024 s each on 16 vCPUs (AMD EPYC, Intel Xeon).", "r²SCAN+rVV10 force constants in VASP, 4 runs (98 atoms): 582 to 849 s each on 16 vCPUs (AMD EPYC).", "r²SCAN+rVV10 elastic constants in VASP, 6 runs (98 atoms): 915 to 1,708 s each on 16 vCPUs (AMD EPYC, Intel Xeon).", "HSE06 levels in VASP, 4 runs (98 atoms): 262 to 431 s each on 16 vCPUs (AMD EPYC, Intel Xeon).", "r²SCAN optical spectrum in VASP, 4 runs (98 atoms): 595 to 1,477 s each on 16 vCPUs (AMD EPYC, Intel Xeon)."]}